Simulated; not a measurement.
{"formula": "Sr2GaSi3", "space_group": "Pmm2", "property": "surface energy and work function", "of": {"face": "(0 0 1)", "terminations": ["half a plane of Sr, with Ga at 1.23 Å beneath it as cut", "half a plane of Sr, with Si at 1.19 Å, Si at 2.30 Å, Sr at 3.45 Å and Si at 4.65 Å beneath it as cut"]}, "method": {"name": "r²SCAN on a slab", "program": "dft", "known_error": "In our r²SCAN tests, work functions were 0.2 eV too low on average and up to 0.7 (37 faces of 16 crystals), and five elements' mean surface energies within 21% of measurement; compounds' are untested."}, "notes": ["The surface stress is rough: in our test on one face of a metal, it went from 0.8 to 1.9 N/m with the mesh and the thickness.", "The cut leaves half of one plane on each side, and a face that ends in a whole plane can have very different values.", "The cut breaks 20.3 Sr–Si (3.29 to 3.38 Å), 10.1 Sr–Ga (3.39 Å), 5.1 Ga–Si (2.42 Å) and 5.1 Sr–Sr (4.04 Å) bonds per nm², for the two new faces together.", "The slab's two sides differ, so its energy and stress are their means, and any pair of numbers is in the order of the terminations.", "The slab is bare and stoichiometric. A learned potential (PET-OMat) chose its cut and starting positions, from which r²SCAN relaxed it, with its middle held. A reconstruction may have been missed, and no other thickness was tried."], "structure": {"cell": {"a": 4.189, "b": 4.713, "c": 7.067}, "sites": [["Sr", "1a", 0, 0, 0], ["Sr", "1c", 0.5, 0, 0.4885], ["Ga", "1b", 0, 0.5, 0.6628], ["Si", "1b", 0, 0.5, 0.3208], ["Si", "1d", 0.5, 0.5, 0.1636], ["Si", "1d", 0.5, 0.5, 0.8304]], "relaxed_in": "r²SCAN", "starting_structure": "a calculated one from the Alexandria database", "slab": {"atoms": 24, "thickness_A": 14.1, "surface_cell": {"a": 4.19, "b": 9.43, "gamma": 90.0}}}, "values": {"mean_surface_energy_J_per_m2": 0.77, "work_function_eV": [2.53, 2.45], "mean_tensile_surface_stress_averaged_over_directions_N_per_m": 0.9, "outer_atoms_move_out_from_slab_middle_A": [{"Sr": -0.04}, {"Sr": -0.11}]}, "ground_state": {"method": "r²SCAN", "program": "dft", "energy_above_hull_meV_per_atom": 26, "magnetic_order": "none"}, "notes_on_the_results": {"notes": ["Another cut of this face gives 0.9 J/m², as the mean of its two sides."]}, "run_times": {"this_property": ["The learned potential PET-OMat, first guess at the structure, which DFT may not use (6 atoms): 13 s on 4 vCPUs (AMD EPYC).", "The learned potential PET-OMat, screening and relaxations of candidate slabs, 3 runs (at most 112 atoms): from 40 s (1 face) to 3.5 min (13 faces) on 16 vCPUs, summing to 5.0 min.", "r²SCAN relaxation in a fixed cell, 4 runs (cell with vacuum): from 24 s (12 atoms, 72 k-points, 5 steps) to 2.5 min (30 atoms, 30 k-points, 6 steps) on 16 vCPUs (Intel Xeon), summing to 5.0 min.", "r²SCAN single point, 8 runs: from 14 s (6 atoms, 1,536 k-points) to 94 s (30 atoms, 63 k-points, cell with vacuum) on 16 vCPUs (Intel Xeon), summing to 5.7 min.", "Together these used 4.2 vCPU-hours.", "These runs were for 4 cuts of its faces together."]}}